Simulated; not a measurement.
{"formula": "Pd3Cu2Au2", "space_group": "C2/m", "property": "Bader charges", "method": {"name": "r²SCAN, with Bader's analysis of the density", "program": "our DFT code", "known_error": "In our tests on over 100 crystals, our DFT code's and VASP's mean charges of an element differed by 0.01 e in the median, and by about 0.3 e at most, in perchlorates, where our DFT code's match a calculation with all the electrons."}, "notes": ["A Bader charge is not an oxidation state: in a salt it's usually smaller, and in an alloy it also counts how the atoms share the space.", "Our own script averages the atoms' charges, and gives any maximum of the density on a bond between two like atoms of a non-metal or metalloid to those atoms.", "Electrons between the atoms, as in an electride, count as an atom's unless the density has a maximum there.", "The values leave out spin–orbit coupling."], "structure": {"cell": {"a": 8.806, "b": 3.957, "c": 5.942, "beta": 95.39}, "sites": [["Pd", "2a", 0, 0, 0], ["Pd", "4i", 0.2895, 0, 0.8418], ["Cu", "4i", 0.1375, 0, 0.4261], ["Au", "4i", 0.4181, 0, 0.2937]], "relaxed_in": "r²SCAN", "starting_structure": "a calculated one from the Alexandria database"}, "values": {"mean_charges_e": {"Pd": -0.05, "Cu": 0.34, "Au": -0.27}, "mean_basin_volumes_Å3": {"Pd": 15.3, "Cu": 11.1, "Au": 17.5}}, "ground_state": {"method": "r²SCAN", "program": "our DFT code", "energy_above_hull_meV_per_atom": 20, "magnetic_order": "none"}, "run_times": {"this_property": ["Our DFT code, r²SCAN single point with Bader charges (7 atoms, 972 k-points): 17 s on 16 vCPUs (Intel Xeon)."]}}